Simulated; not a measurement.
{"material": "Fm-3m MgO(100) on P4₂/mnm IrO₂(110)", "what": "A dielectric film's permittivity, and the inverse capacitance of its ideal interface, calculated in r²SCAN+rVV10", "check_against_measurements": "The interface capacitance from this method failed its check against measurements, so it is only an ideal, abrupt interface's and shouldn't be taken for a real device's. On six measured capacitors it did worse than guessing, being about 60 m²/F too low for two of amorphous Al₂O₃, for which sapphire stood in, and from 7 too low to 9 too high for the others. The permittivities were far better than guessing, but also missed the bars that were set beforehand: the static one through a few crystals with soft modes, and the electronic one narrowly.", "cell": {"method": "Both lattices are from r²SCAN+rVV10 in VASP, and the electrode is strained to fit the film. This is the pair's smallest fit, whose faces needn't be those that would grow. The learned potential PET-MAD, with D3's dispersion, relaxed 32 placings and chose the endings and how the two lie. r²SCAN+rVV10 in our DFT code then relaxed the stack to 0.01 eV/Å, within any symmetry that it nearly had, and with the electrode's last 3 Å held where that potential left it. The DFT runs have no spin. It wasn't searched for unstable modes, and nothing tests whether the two would react.", "film": {"bulk_lattice_lengths_A": [4.185, 4.185, 4.185], "atoms": 110, "thickness_between_outer_atoms_A": 21.8, "plane_at_the_interface_before_relaxing": "5 Mg and 5 O"}, "electrode": {"bulk_lattice_lengths_A": [4.47, 4.47, 3.159], "atoms": 48, "thickness_between_outer_atoms_A": 11.5, "plane_at_the_interface_before_relaxing": "2 O", "strain_in_the_plane": "+4.7% and +4.7%"}, "shortest_distance_across": "1.98 Å, from the electrode's O to the film's Mg"}, "definitions": "The permittivity is along the film's normal. For a film of thickness t, 1/C per area is t/(ε ε₀) plus this one interface's inverse capacitance, and a capacitor's other interface adds its own. t counts from where the film would begin if all its atoms had the density of its middle, and each Å by which that plane is moved into the film adds 11.29/ε m²/F. A negative value only means that the film acts thinner than t. The added oxide thickness is the same quantity in Å of SiO₂. The electrode's imperfect screening is included. A small part of that, the Fermi level's rise within its bands, was worked out from its levels outside the program. Here t counts from 0.84 Å above the electrode's highest atom. Our DFT code's own output counts t from the input's dielectric_boundary, midway between the two sides, and lacks that small part, so it prints another value.", "with_relaxed_ions": {"method": "r²SCAN+rVV10, on 4×4 k-points with 0.15 eV of Gaussian smearing. A charged sheet over the film draws in 3×10¹² electrons per cm², and the values come from a straight line through the potential's change in the film. The ions relax in its field, at 0 K, with the film free along its normal and in shear but clamped in its plane. Constant forces cancel those that the first relaxation left.", "program": "Our DFT code (PAW, 500 eV)", "known_error": "The permittivity was a median of 4% from measurements at room temperature, on 39 crystals, but four of the five measured above 30 came out 18 to 110% too high. The inverse capacitance failed its check, and in trials on about 40 stacks a thicker film, a tighter relaxation or an electrode's finer k-mesh moved it by up to 0.8 m²/F, but for one that then fell into another structure.", "warnings": ["Some of these results are doubtful; see the notes after them."], "errors_from_the_lines_bend_and_any_leak_alone": {"permittivity": 0.2, "inverse_capacitance_m2_per_F": 0.3}, "static_permittivity": 9.84, "inverse_interface_capacitance_m2_per_F": -3.6, "added_oxide_thickness_A": -1.2, "notes_on_the_results": {"warnings": ["The gate stack's results may be inaccurate because the permittivity varies by 2.0% near the middle of the film. Use a thicker film of one material."]}}, "with_frozen_ions": {"method": "r²SCAN+rVV10, on 4×4 k-points with 0.15 eV of Gaussian smearing. A charged sheet over the film draws in 3×10¹² electrons per cm², and the values come from a straight line through the potential's change in the film. The ions are frozen.", "program": "Our DFT code (PAW, 500 eV)", "known_error": "The permittivity was 5% too high on average, against 36 measured crystals. This inverse capacitance wasn't compared with measurements. A k-mesh twice as fine moved it by up to 0.3 m²/F on ten electrodes. VASP repeated it within 0.5 on five of the six stacks that had a value in both codes.", "errors_from_the_lines_bend_and_any_leak_alone": {"permittivity": 0.007, "inverse_capacitance_m2_per_F": 0.1}, "electronic_permittivity": 3.02, "inverse_interface_capacitance_m2_per_F": 1.4, "added_oxide_thickness_A": 0.5}, "bulk_crystal": {"method": "The dielectric response of the film's bulk crystal in r²SCAN+rVV10, along the film's normal, at 0 K and in a fixed cell", "program": "our DFT code", "known_error": "Against measurements, the electronic value was 5% too high on average (41 crystals). The static one was a median of 5% off (43), but up to 60% too high where a mode is soft, and over three times too high in rutile.", "pressure_at_this_lattice_GPa": 1.3, "static_permittivity": 9.38, "electronic_permittivity": 3.01}, "structure": {"about": "As relaxed above. The first 110 atoms are the film's.", "cell_in_the_plane_A": [[2.959, 5.918], [-5.918, 2.959]], "symbols": "Mg O Mg O Mg O Mg O Mg O Mg O Mg O Mg O Mg O Mg O Mg O Mg O Mg O Mg O Mg O Mg O Mg O Mg O Mg O Mg O Mg O Mg O Mg O Mg O Mg O Mg O Mg O Mg O Mg O Mg O Mg O Mg O Mg O Mg O Mg O Mg O Mg O Mg O Mg O Mg O Mg O Mg O Mg O Mg O Mg O Mg O Mg O Mg O Mg O Mg O Mg O Mg O Mg O Mg O Mg O O Ir Ir O O O O Ir Ir O O O O Ir Ir O O O O Ir Ir O O O O Ir Ir O O O O Ir Ir O O O O Ir Ir O O O O Ir Ir O O O", "positions_A": "-2.96 2.96 40.35; -1.48 4.44 40.39; -1.48 4.44 38.27; 0.00 2.96 38.27; -2.96 2.96 36.17; -1.48 4.44 36.17; -1.48 4.44 34.07; -2.96 2.96 34.07; 0.00 5.92 31.97; -1.48 4.44 31.97; -1.48 4.44 29.87; -2.96 5.92 29.86; -2.96 2.96 27.76; -1.48 4.44 27.76; -1.48 4.44 25.67; 0.00 2.96 25.66; -2.96 2.95 23.57; -1.48 4.44 23.58; -1.50 4.44 21.54; -2.95 3.01 21.43; -2.93 2.75 18.95; -1.49 4.18 18.61; -2.96 5.92 40.35; -1.48 7.40 40.39; -1.48 7.40 38.27; 0.00 5.92 38.27; -2.96 5.92 36.17; -1.48 7.40 36.17; -1.48 7.40 34.07; -2.96 5.92 34.07; -2.96 2.96 31.97; -1.48 7.40 31.97; -1.48 7.40 29.87; -2.96 8.88 29.86; -2.96 5.92 27.76; -1.48 7.40 27.76; -1.48 7.40 25.66; 0.00 5.92 25.66; -2.95 5.93 23.57; -1.48 7.40 23.56; -1.48 7.40 21.43; -2.96 5.87 21.43; -2.98 6.13 18.95; -1.48 7.40 19.46; 2.96 5.92 40.35; -4.44 4.44 40.39; -4.44 4.44 38.27; -2.96 2.96 38.27; 2.96 5.92 36.17; -4.44 4.44 36.17; -4.44 4.44 34.07; 0.00 0.00 34.07; -2.96 5.92 31.97; -4.44 4.44 31.97; -4.44 4.44 29.87; 0.00 2.96 29.86; 0.00 0.00 27.76; -4.44 4.44 27.76; -4.44 4.44 25.67; -2.96 2.96 25.67; 0.00 0.00 23.55; -4.44 4.45 23.58; -4.41 4.45 21.54; -5.88 3.00 21.45; 2.91 5.90 19.30; -4.43 4.70 18.61; 0.00 2.96 40.35; 1.48 4.44 40.39; 1.48 4.44 38.27; -2.96 5.92 38.27; 0.00 2.96 36.17; 1.48 4.44 36.17; 1.48 4.44 34.07; 0.00 2.96 34.07; -2.96 8.88 31.97; 1.48 4.44 31.97; 1.48 4.44 29.87; 0.00 5.92 29.86; 0.00 2.96 27.76; 1.48 4.44 27.76; 1.48 4.44 25.66; -2.96 5.92 25.67; 0.00 2.96 23.57; 1.49 4.44 23.55; 1.49 4.43 21.43; 0.00 2.96 21.44; 0.00 2.96 19.26; 1.39 4.45 19.45; 0.00 5.92 40.35; -1.48 1.48 40.39; -1.48 1.48 38.27; 2.96 5.92 38.27; 0.00 5.92 36.17; -1.48 1.48 36.17; -1.48 1.48 34.07; 0.00 5.92 34.07; 0.00 2.96 31.97; -1.48 1.48 31.97; -1.48 1.48 29.87; -2.96 2.96 29.86; 0.00 5.92 27.76; -1.48 1.48 27.76; -1.48 1.48 25.66; 2.96 5.92 25.66; 0.00 5.92 23.55; -1.48 1.48 23.55; -1.48 1.50 21.43; -0.04 5.89 21.45; 0.05 5.95 19.30; -1.39 1.48 19.45; -1.48 3.70 6.00; 0.00 6.66 7.18; 0.00 2.96 7.09; 0.92 4.81 7.06; -0.92 1.12 7.06; -1.48 3.70 8.31; 0.00 6.66 9.07; -1.48 3.70 10.24; 1.48 5.92 10.22; -0.56 1.85 10.23; 0.56 4.08 10.23; 0.00 6.66 11.38; -1.48 3.70 12.19; 0.00 6.66 13.30; 0.00 2.96 13.36; 0.92 4.80 13.32; -0.92 1.12 13.32; -1.48 3.68 14.55; -0.01 6.66 15.20; -1.46 3.76 16.52; 1.48 5.92 16.35; -0.56 1.83 16.48; 0.56 4.09 16.48; 0.01 6.68 17.47; -4.44 5.18 6.00; -2.96 8.14 7.18; -2.96 4.44 7.09; -2.04 6.29 7.06; -3.88 2.60 7.06; -4.44 5.18 8.31; -2.96 8.14 9.07; -4.44 5.18 10.24; -1.48 7.40 10.22; -3.52 3.33 10.23; -2.40 5.56 10.23; -2.96 8.14 11.38; -4.44 5.18 12.19; -2.96 8.14 13.30; -2.96 4.44 13.37; -2.04 6.28 13.32; -3.88 2.60 13.32; -4.43 5.21 14.55; -2.95 8.14 15.20; -4.46 5.12 16.52; -1.48 7.40 16.34; -3.50 3.30 16.51; -2.42 5.58 16.51; -2.97 8.12 17.47"}, "run_times": ["structure search with the learned potential PET-MAD and D3 (158 atoms): 331 s on 16 vCPUs (AMD EPYC).", "r²SCAN+rVV10 relaxation of the stack in our DFT code (158 atoms): 427 s on 16 vCPUs (AMD EPYC).", "r²SCAN+rVV10 gating of the stack with frozen ions in our DFT code (158 atoms): 458 s on 16 vCPUs (AMD EPYC).", "r²SCAN+rVV10 gating of the stack with relaxed ions in our DFT code (158 atoms): 831 s on 32 vCPUs (AMD EPYC).", "r²SCAN+rVV10 dielectric response of the bulk crystal in our DFT code (2 atoms): 12 s on 16 vCPUs (AMD EPYC)."]}